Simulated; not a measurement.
{"series": "Gases splitting across Si–O in borosilicate glass with four B to 15 Si", "what_changes": "the gas", "about": "These values are gathered from the members' own records, and the series may have further members that aren't given here. A pair of members is compared in the methods that have both. The methods disagree on it if two put it in opposite orders, each by more than any stated margin, and it's otherwise too close to tell if one is within that margin. Signs are counted likewise. A percentage is null where the mean size is within the margin. Agreement between methods doesn't show that they're right.", "quantities": [{"quantity": "the lowest top over the free gas, in eV", "methods_and_checks": ["Plane-wave PAW DFT in VASP 6.6.1, at Γ, in periodic amorphous cells with no surface, which a learned potential quenched or annealed and DFT relaxed. The learned potential PET-MAD searched the bonds, and r²SCAN+rVV10 repeated a few. The other methods are single points at its structures. A molecule H–Y splits across a bond M–X, to give M–Y and X–H. It reacts, with no second one to help it, and energies have no zero-point term. A top is a path's highest saddle, and its barrier counts from the lowest minimum found before it, inside the film. A lowest value is among the few bonds that DFT repeated, and a typical one is a mean over about three near the potential's median. Energies over the free gas include the strain of making room in a cell of fixed volume, which a surface would spare, and which can outweigh the bonds' own energies in a dense film or for a large molecule. At a metal, Y usually ends among several cations, of which M is only one and needn't be the nearest, so a film's different bonds can give much the same products. In a silicate X may have no second Si, so that the reaction there cuts no bridge between two Si. These reactions missed our thin check against measurements: the lowest energies of reaction were about 1.1 eV (530%) too low, the measured ones lay between our lowest and typical ones, and one of three orders was wrong. In small molecules all four functionals put such tops about 0.2 eV (15%) under CCSD(T)'s, so their agreement doesn't bound the error. A typical value is also unsure by about 0.2 eV (11 to 27%), from the choice of bonds. In films with a metal, a harder search moved values by up to 0.4 eV (about half their size), and a large molecule's typical ones by far more."], "members": [{"member": "H₂", "r²SCAN+rVV10": 2.11, "r²SCAN": 2.2, "rev-vdW-DF2": 2.1, "PBE0-D3(BJ)": 2.08}, {"member": "NH₃", "r²SCAN+rVV10": 0.27, "r²SCAN": 0.53, "rev-vdW-DF2": 0.35, "PBE0-D3(BJ)": 0.3}, {"member": "H₂O", "r²SCAN+rVV10": 0.34, "r²SCAN": 0.55, "rev-vdW-DF2": 0.42, "PBE0-D3(BJ)": 0.46}, {"member": "HF", "r²SCAN+rVV10": 0.54, "r²SCAN": 0.69, "rev-vdW-DF2": 0.6, "PBE0-D3(BJ)": 0.7}, {"member": "HCl", "r²SCAN+rVV10": 0.75, "r²SCAN": 1.01, "rev-vdW-DF2": 0.7, "PBE0-D3(BJ)": 0.78}], "agreement": {"margin": 0.1, "all methods": {"on_each_member's_sign": {"agree": 5, "disagree": 0}, "on_each_pair's_order": {"agree": 8, "disagree": 0, "too_close_to_tell": 2}}, "r²SCAN against r²SCAN+rVV10": {"on_each_member's_sign": {"agree": 5, "disagree": 0}, "on_each_pair's_order": {"agree": 9, "disagree": 0, "too_close_to_tell": 1}, "mean_difference": 0.194, "mean_absolute_difference_as_percent_of_the_mean_size": 24.2, "mean_absolute_difference_in_changes_between_members_as_percent_of_their_mean_size": 11.0}, "rev-vdW-DF2 against r²SCAN+rVV10": {"on_each_member's_sign": {"agree": 5, "disagree": 0}, "on_each_pair's_order": {"agree": 8, "disagree": 0, "too_close_to_tell": 2}, "mean_difference": 0.032, "mean_absolute_difference_as_percent_of_the_mean_size": 7.0, "mean_absolute_difference_in_changes_between_members_as_percent_of_their_mean_size": 8.6}, "PBE0-D3(BJ) against r²SCAN+rVV10": {"on_each_member's_sign": {"agree": 5, "disagree": 0}, "on_each_pair's_order": {"agree": 8, "disagree": 0, "too_close_to_tell": 2}, "mean_difference": 0.062, "mean_absolute_difference_as_percent_of_the_mean_size": 9.2, "mean_absolute_difference_in_changes_between_members_as_percent_of_their_mean_size": 11.5}}}, {"quantity": "the barrier at the bond with the lowest top, in eV", "methods_and_checks": ["Plane-wave PAW DFT in VASP 6.6.1, at Γ, in periodic amorphous cells with no surface, which a learned potential quenched or annealed and DFT relaxed. The learned potential PET-MAD searched the bonds, and r²SCAN+rVV10 repeated a few. The other methods are single points at its structures. A molecule H–Y splits across a bond M–X, to give M–Y and X–H. It reacts, with no second one to help it, and energies have no zero-point term. A top is a path's highest saddle, and its barrier counts from the lowest minimum found before it, inside the film. A lowest value is among the few bonds that DFT repeated, and a typical one is a mean over about three near the potential's median. Energies over the free gas include the strain of making room in a cell of fixed volume, which a surface would spare, and which can outweigh the bonds' own energies in a dense film or for a large molecule. At a metal, Y usually ends among several cations, of which M is only one and needn't be the nearest, so a film's different bonds can give much the same products. In a silicate X may have no second Si, so that the reaction there cuts no bridge between two Si. These reactions missed our thin check against measurements: the lowest energies of reaction were about 1.1 eV (530%) too low, the measured ones lay between our lowest and typical ones, and one of three orders was wrong. In small molecules all four functionals put such tops about 0.2 eV (15%) under CCSD(T)'s, so their agreement doesn't bound the error. A typical value is also unsure by about 0.2 eV (11 to 27%), from the choice of bonds. In films with a metal, a harder search moved values by up to 0.4 eV (about half their size), and a large molecule's typical ones by far more."], "members": [{"member": "H₂", "r²SCAN+rVV10": 2.04, "r²SCAN": 2.03, "rev-vdW-DF2": 1.99, "PBE0-D3(BJ)": 2.02}, {"member": "NH₃", "r²SCAN+rVV10": 0.58, "r²SCAN": 0.57, "rev-vdW-DF2": 0.55, "PBE0-D3(BJ)": 0.57}, {"member": "H₂O", "r²SCAN+rVV10": 0.57, "r²SCAN": 0.56, "rev-vdW-DF2": 0.5, "PBE0-D3(BJ)": 0.55}, {"member": "HF", "r²SCAN+rVV10": 1.1, "r²SCAN": 1.11, "rev-vdW-DF2": 1.08, "PBE0-D3(BJ)": 1.15}, {"member": "HCl", "r²SCAN+rVV10": 1.09, "r²SCAN": 1.09, "rev-vdW-DF2": 0.96, "PBE0-D3(BJ)": 1.07}], "agreement": {"margin": 0.1, "all methods": {"on_each_member's_sign": {"agree": 5, "disagree": 0}, "on_each_pair's_order": {"agree": 8, "disagree": 0, "too_close_to_tell": 2}}, "r²SCAN against r²SCAN+rVV10": {"on_each_member's_sign": {"agree": 5, "disagree": 0}, "on_each_pair's_order": {"agree": 8, "disagree": 0, "too_close_to_tell": 2}, "mean_difference": -0.004, "mean_absolute_difference_as_percent_of_the_mean_size": 0.7, "mean_absolute_difference_in_changes_between_members_as_percent_of_their_mean_size": 1.4}, "rev-vdW-DF2 against r²SCAN+rVV10": {"on_each_member's_sign": {"agree": 5, "disagree": 0}, "on_each_pair's_order": {"agree": 8, "disagree": 0, "too_close_to_tell": 2}, "mean_difference": -0.06, "mean_absolute_difference_as_percent_of_the_mean_size": 5.6, "mean_absolute_difference_in_changes_between_members_as_percent_of_their_mean_size": 7.5}, "PBE0-D3(BJ) against r²SCAN+rVV10": {"on_each_member's_sign": {"agree": 5, "disagree": 0}, "on_each_pair's_order": {"agree": 8, "disagree": 0, "too_close_to_tell": 2}, "mean_difference": -0.004, "mean_absolute_difference_as_percent_of_the_mean_size": 2.2, "mean_absolute_difference_in_changes_between_members_as_percent_of_their_mean_size": 4.3}}}, {"quantity": "the lowest energy of reaction, in eV", "methods_and_checks": ["Plane-wave PAW DFT in VASP 6.6.1, at Γ, in periodic amorphous cells with no surface, which a learned potential quenched or annealed and DFT relaxed. The learned potential PET-MAD searched the bonds, and r²SCAN+rVV10 repeated a few. The other methods are single points at its structures. A molecule H–Y splits across a bond M–X, to give M–Y and X–H. It reacts, with no second one to help it, and energies have no zero-point term. A top is a path's highest saddle, and its barrier counts from the lowest minimum found before it, inside the film. A lowest value is among the few bonds that DFT repeated, and a typical one is a mean over about three near the potential's median. Energies over the free gas include the strain of making room in a cell of fixed volume, which a surface would spare, and which can outweigh the bonds' own energies in a dense film or for a large molecule. At a metal, Y usually ends among several cations, of which M is only one and needn't be the nearest, so a film's different bonds can give much the same products. In a silicate X may have no second Si, so that the reaction there cuts no bridge between two Si. These reactions missed our thin check against measurements: the lowest energies of reaction were about 1.1 eV (530%) too low, the measured ones lay between our lowest and typical ones, and one of three orders was wrong. In small molecules all four functionals put such tops about 0.2 eV (15%) under CCSD(T)'s, so their agreement doesn't bound the error. A typical value is also unsure by about 0.2 eV (11 to 27%), from the choice of bonds. In films with a metal, a harder search moved values by up to 0.4 eV (about half their size), and a large molecule's typical ones by far more."], "members": [{"member": "H₂", "r²SCAN+rVV10": 0.51, "r²SCAN": 0.59, "rev-vdW-DF2": 0.58, "PBE0-D3(BJ)": 0.4}, {"member": "NH₃", "r²SCAN+rVV10": -0.35, "r²SCAN": -0.12, "rev-vdW-DF2": -0.2, "PBE0-D3(BJ)": -0.35}, {"member": "H₂O", "r²SCAN+rVV10": -0.83, "r²SCAN": -0.64, "rev-vdW-DF2": -0.63, "PBE0-D3(BJ)": -0.75}, {"member": "HF", "r²SCAN+rVV10": -1.05, "r²SCAN": -0.92, "rev-vdW-DF2": -0.8, "PBE0-D3(BJ)": -0.93}, {"member": "HCl", "r²SCAN+rVV10": -0.38, "r²SCAN": -0.1, "rev-vdW-DF2": -0.2, "PBE0-D3(BJ)": -0.36}], "agreement": {"margin": 0.1, "all methods": {"on_each_member's_sign": {"agree": 4, "disagree": 0, "too_close_to_tell": 1}, "on_each_pair's_order": {"agree": 9, "disagree": 0, "too_close_to_tell": 1}}, "r²SCAN against r²SCAN+rVV10": {"on_each_member's_sign": {"agree": 4, "disagree": 0, "too_close_to_tell": 1}, "on_each_pair's_order": {"agree": 9, "disagree": 0, "too_close_to_tell": 1}, "mean_difference": 0.182, "mean_absolute_difference_as_percent_of_the_mean_size": 29.2, "mean_absolute_difference_in_changes_between_members_as_percent_of_their_mean_size": 13.9}, "rev-vdW-DF2 against r²SCAN+rVV10": {"on_each_member's_sign": {"agree": 5, "disagree": 0}, "on_each_pair's_order": {"agree": 9, "disagree": 0, "too_close_to_tell": 1}, "mean_difference": 0.17, "mean_absolute_difference_as_percent_of_the_mean_size": 27.2, "mean_absolute_difference_in_changes_between_members_as_percent_of_their_mean_size": 11.4}, "PBE0-D3(BJ) against r²SCAN+rVV10": {"on_each_member's_sign": {"agree": 5, "disagree": 0}, "on_each_pair's_order": {"agree": 9, "disagree": 0, "too_close_to_tell": 1}, "mean_difference": 0.022, "mean_absolute_difference_as_percent_of_the_mean_size": 10.6, "mean_absolute_difference_in_changes_between_members_as_percent_of_their_mean_size": 15.0}}}, {"quantity": "a typical top over the free gas, in eV", "methods_and_checks": ["Plane-wave PAW DFT in VASP 6.6.1, at Γ, in periodic amorphous cells with no surface, which a learned potential quenched or annealed and DFT relaxed. The learned potential PET-MAD searched the bonds, and r²SCAN+rVV10 repeated a few. The other methods are single points at its structures. A molecule H–Y splits across a bond M–X, to give M–Y and X–H. It reacts, with no second one to help it, and energies have no zero-point term. A top is a path's highest saddle, and its barrier counts from the lowest minimum found before it, inside the film. A lowest value is among the few bonds that DFT repeated, and a typical one is a mean over about three near the potential's median. Energies over the free gas include the strain of making room in a cell of fixed volume, which a surface would spare, and which can outweigh the bonds' own energies in a dense film or for a large molecule. At a metal, Y usually ends among several cations, of which M is only one and needn't be the nearest, so a film's different bonds can give much the same products. In a silicate X may have no second Si, so that the reaction there cuts no bridge between two Si. These reactions missed our thin check against measurements: the lowest energies of reaction were about 1.1 eV (530%) too low, the measured ones lay between our lowest and typical ones, and one of three orders was wrong. In small molecules all four functionals put such tops about 0.2 eV (15%) under CCSD(T)'s, so their agreement doesn't bound the error. A typical value is also unsure by about 0.2 eV (11 to 27%), from the choice of bonds. In films with a metal, a harder search moved values by up to 0.4 eV (about half their size), and a large molecule's typical ones by far more."], "members": [{"member": "H₂", "note": "It's over 3 bonds.", "r²SCAN+rVV10": 2.65, "r²SCAN": 2.75, "rev-vdW-DF2": 2.59, "PBE0-D3(BJ)": 2.62}, {"member": "NH₃", "note": "It's over 3 bonds.", "r²SCAN+rVV10": 1.51, "r²SCAN": 1.76, "rev-vdW-DF2": 1.44, "PBE0-D3(BJ)": 1.58}, {"member": "H₂O", "note": "It's over 3 bonds. A doubt at one of them: The path's stretches weren't all joined by saddles' own descents, so it may have a further hump.", "r²SCAN+rVV10": 1.25, "r²SCAN": 1.44, "rev-vdW-DF2": 1.28, "PBE0-D3(BJ)": 1.36}, {"member": "HF", "note": "It's over 3 bonds.", "r²SCAN+rVV10": 0.93, "r²SCAN": 1.08, "rev-vdW-DF2": 0.97, "PBE0-D3(BJ)": 1.11}, {"member": "HCl", "note": "It's over 3 bonds.", "r²SCAN+rVV10": 1.51, "r²SCAN": 1.81, "rev-vdW-DF2": 1.49, "PBE0-D3(BJ)": 1.55}], "agreement": {"margin": 0.1, "all methods": {"on_each_member's_sign": {"agree": 5, "disagree": 0}, "on_each_pair's_order": {"agree": 9, "disagree": 0, "too_close_to_tell": 1}}, "r²SCAN against r²SCAN+rVV10": {"on_each_member's_sign": {"agree": 5, "disagree": 0}, "on_each_pair's_order": {"agree": 9, "disagree": 0, "too_close_to_tell": 1}, "mean_difference": 0.198, "mean_absolute_difference_as_percent_of_the_mean_size": 12.6, "mean_absolute_difference_in_changes_between_members_as_percent_of_their_mean_size": 13.5}, "rev-vdW-DF2 against r²SCAN+rVV10": {"on_each_member's_sign": {"agree": 5, "disagree": 0}, "on_each_pair's_order": {"agree": 9, "disagree": 0, "too_close_to_tell": 1}, "mean_difference": -0.016, "mean_absolute_difference_as_percent_of_the_mean_size": 2.8, "mean_absolute_difference_in_changes_between_members_as_percent_of_their_mean_size": 8.4}, "PBE0-D3(BJ) against r²SCAN+rVV10": {"on_each_member's_sign": {"agree": 5, "disagree": 0}, "on_each_pair's_order": {"agree": 9, "disagree": 0, "too_close_to_tell": 1}, "mean_difference": 0.074, "mean_absolute_difference_as_percent_of_the_mean_size": 5.5, "mean_absolute_difference_in_changes_between_members_as_percent_of_their_mean_size": 13.2}}}, {"quantity": "a typical barrier, in eV", "methods_and_checks": ["Plane-wave PAW DFT in VASP 6.6.1, at Γ, in periodic amorphous cells with no surface, which a learned potential quenched or annealed and DFT relaxed. The learned potential PET-MAD searched the bonds, and r²SCAN+rVV10 repeated a few. The other methods are single points at its structures. A molecule H–Y splits across a bond M–X, to give M–Y and X–H. It reacts, with no second one to help it, and energies have no zero-point term. A top is a path's highest saddle, and its barrier counts from the lowest minimum found before it, inside the film. A lowest value is among the few bonds that DFT repeated, and a typical one is a mean over about three near the potential's median. Energies over the free gas include the strain of making room in a cell of fixed volume, which a surface would spare, and which can outweigh the bonds' own energies in a dense film or for a large molecule. At a metal, Y usually ends among several cations, of which M is only one and needn't be the nearest, so a film's different bonds can give much the same products. In a silicate X may have no second Si, so that the reaction there cuts no bridge between two Si. These reactions missed our thin check against measurements: the lowest energies of reaction were about 1.1 eV (530%) too low, the measured ones lay between our lowest and typical ones, and one of three orders was wrong. In small molecules all four functionals put such tops about 0.2 eV (15%) under CCSD(T)'s, so their agreement doesn't bound the error. A typical value is also unsure by about 0.2 eV (11 to 27%), from the choice of bonds. In films with a metal, a harder search moved values by up to 0.4 eV (about half their size), and a large molecule's typical ones by far more."], "members": [{"member": "H₂", "note": "It's over 3 bonds.", "r²SCAN+rVV10": 2.68, "r²SCAN": 2.7, "rev-vdW-DF2": 2.59, "PBE0-D3(BJ)": 2.66}, {"member": "NH₃", "note": "It's over 3 bonds.", "r²SCAN+rVV10": 2.02, "r²SCAN": 2.06, "rev-vdW-DF2": 1.93, "PBE0-D3(BJ)": 2.07}, {"member": "H₂O", "note": "It's over 3 bonds. A doubt at one of them: The path's stretches weren't all joined by saddles' own descents, so it may have a further hump.", "r²SCAN+rVV10": 1.64, "r²SCAN": 1.66, "rev-vdW-DF2": 1.55, "PBE0-D3(BJ)": 1.66}, {"member": "HF", "note": "It's over 3 bonds.", "r²SCAN+rVV10": 1.36, "r²SCAN": 1.38, "rev-vdW-DF2": 1.32, "PBE0-D3(BJ)": 1.45}, {"member": "HCl", "note": "It's over 3 bonds.", "r²SCAN+rVV10": 1.6, "r²SCAN": 1.64, "rev-vdW-DF2": 1.53, "PBE0-D3(BJ)": 1.62}], "agreement": {"margin": 0.1, "all methods": {"on_each_member's_sign": {"agree": 5, "disagree": 0}, "on_each_pair's_order": {"agree": 9, "disagree": 0, "too_close_to_tell": 1}}, "r²SCAN against r²SCAN+rVV10": {"on_each_member's_sign": {"agree": 5, "disagree": 0}, "on_each_pair's_order": {"agree": 9, "disagree": 0, "too_close_to_tell": 1}, "mean_difference": 0.028, "mean_absolute_difference_as_percent_of_the_mean_size": 1.5, "mean_absolute_difference_in_changes_between_members_as_percent_of_their_mean_size": 2.0}, "rev-vdW-DF2 against r²SCAN+rVV10": {"on_each_member's_sign": {"agree": 5, "disagree": 0}, "on_each_pair's_order": {"agree": 9, "disagree": 0, "too_close_to_tell": 1}, "mean_difference": -0.076, "mean_absolute_difference_as_percent_of_the_mean_size": 4.1, "mean_absolute_difference_in_changes_between_members_as_percent_of_their_mean_size": 3.9}, "PBE0-D3(BJ) against r²SCAN+rVV10": {"on_each_member's_sign": {"agree": 5, "disagree": 0}, "on_each_pair's_order": {"agree": 9, "disagree": 0, "too_close_to_tell": 1}, "mean_difference": 0.032, "mean_absolute_difference_as_percent_of_the_mean_size": 2.2, "mean_absolute_difference_in_changes_between_members_as_percent_of_their_mean_size": 8.2}}}, {"quantity": "a typical energy of reaction, in eV", "methods_and_checks": ["Plane-wave PAW DFT in VASP 6.6.1, at Γ, in periodic amorphous cells with no surface, which a learned potential quenched or annealed and DFT relaxed. The learned potential PET-MAD searched the bonds, and r²SCAN+rVV10 repeated a few. The other methods are single points at its structures. A molecule H–Y splits across a bond M–X, to give M–Y and X–H. It reacts, with no second one to help it, and energies have no zero-point term. A top is a path's highest saddle, and its barrier counts from the lowest minimum found before it, inside the film. A lowest value is among the few bonds that DFT repeated, and a typical one is a mean over about three near the potential's median. Energies over the free gas include the strain of making room in a cell of fixed volume, which a surface would spare, and which can outweigh the bonds' own energies in a dense film or for a large molecule. At a metal, Y usually ends among several cations, of which M is only one and needn't be the nearest, so a film's different bonds can give much the same products. In a silicate X may have no second Si, so that the reaction there cuts no bridge between two Si. These reactions missed our thin check against measurements: the lowest energies of reaction were about 1.1 eV (530%) too low, the measured ones lay between our lowest and typical ones, and one of three orders was wrong. In small molecules all four functionals put such tops about 0.2 eV (15%) under CCSD(T)'s, so their agreement doesn't bound the error. A typical value is also unsure by about 0.2 eV (11 to 27%), from the choice of bonds. In films with a metal, a harder search moved values by up to 0.4 eV (about half their size), and a large molecule's typical ones by far more."], "members": [{"member": "H₂", "note": "It's over 3 bonds.", "r²SCAN+rVV10": 1.39, "r²SCAN": 1.48, "rev-vdW-DF2": 1.36, "PBE0-D3(BJ)": 1.3}, {"member": "NH₃", "note": "It's over 3 bonds.", "r²SCAN+rVV10": 0.89, "r²SCAN": 1.15, "rev-vdW-DF2": 0.91, "PBE0-D3(BJ)": 0.95}, {"member": "H₂O", "note": "It's over 3 bonds.", "r²SCAN+rVV10": 0.3, "r²SCAN": 0.49, "rev-vdW-DF2": 0.39, "PBE0-D3(BJ)": 0.4}, {"member": "HF", "note": "It's over 3 bonds.", "r²SCAN+rVV10": 0.08, "r²SCAN": 0.24, "rev-vdW-DF2": 0.2, "PBE0-D3(BJ)": 0.27}, {"member": "HCl", "note": "It's over 3 bonds.", "r²SCAN+rVV10": 0.89, "r²SCAN": 1.19, "rev-vdW-DF2": 0.91, "PBE0-D3(BJ)": 0.94}], "agreement": {"margin": 0.1, "all methods": {"on_each_member's_sign": {"agree": 4, "disagree": 0, "too_close_to_tell": 1}, "on_each_pair's_order": {"agree": 9, "disagree": 0, "too_close_to_tell": 1}}, "r²SCAN against r²SCAN+rVV10": {"on_each_member's_sign": {"agree": 4, "disagree": 0, "too_close_to_tell": 1}, "on_each_pair's_order": {"agree": 9, "disagree": 0, "too_close_to_tell": 1}, "mean_difference": 0.2, "mean_absolute_difference_as_percent_of_the_mean_size": 28.2, "mean_absolute_difference_in_changes_between_members_as_percent_of_their_mean_size": 16.2}, "rev-vdW-DF2 against r²SCAN+rVV10": {"on_each_member's_sign": {"agree": 4, "disagree": 0, "too_close_to_tell": 1}, "on_each_pair's_order": {"agree": 9, "disagree": 0, "too_close_to_tell": 1}, "mean_difference": 0.044, "mean_absolute_difference_as_percent_of_the_mean_size": 7.9, "mean_absolute_difference_in_changes_between_members_as_percent_of_their_mean_size": 11.5}, "PBE0-D3(BJ) against r²SCAN+rVV10": {"on_each_member's_sign": {"agree": 4, "disagree": 0, "too_close_to_tell": 1}, "on_each_pair's_order": {"agree": 9, "disagree": 0, "too_close_to_tell": 1}, "mean_difference": 0.062, "mean_absolute_difference_as_percent_of_the_mean_size": 13.8, "mean_absolute_difference_in_changes_between_members_as_percent_of_their_mean_size": 19.0}}}]}